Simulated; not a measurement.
{"formula": "Mg5CdO6", "space_group": "C2/m", "property": "point defect", "of": {"defect": "interstitial Mg"}, "method": {"name": "DD-RSH-CAM supercell at one k-point, with the atoms held where r²SCAN left them after a search in PBEsol, and corrected for its size", "program": "VASP 6.6.1, with our DFT code for the band gap and the permittivities, and pydefect 0.10.1 for the correction"}, "notes": ["Charges from +2 to 0 were calculated, in a supercell of 96 atoms whose images lie 10.6 Å apart. There, at one mean-value k-point, away from Γ, VASP relaxed seven defect structures with PBEsol, and then, with r²SCAN, the best at each charge that the defect held. A relaxation stops, often at its first step in the second functional, once it is predicted to gain under 4 meV more in the first or 8 meV in the second, and that gain is counted. One that runs out of steps may have up to 50 meV left. The size correction (after Kumagai and Oba) uses a static permittivity of 12.3 to 13.0 by axis.", "VASP then ran DD-RSH-CAM on four of the defect's structures and on the perfect cell, with the atoms held. Those are the states that were stable in r²SCAN or might become so, and the hybrid hasn't tested any other charge. The valence-band top is the perfect cell's highest level, moved by r²SCAN's step from its k-point to the true top, and the gap of 6.2 eV is DD-RSH-CAM's by our DFT code. DD-RSH-CAM's share of exact exchange falls from 100% at short range to 30% at long range, which is the inverse of the crystal's electronic permittivity, and is half way between at 0.3 Å.", "Only its likeliest places were calculated, so a lower one may have been missed. Only the nearest neighbours are listed, so longer bonds may be left out.", "In our tests on nine oxides of Zn, Cd or main-group metals, DD-RSH-CAM's gap was always wider than the measured one, by 0.7 eV on average. So this gap may be too wide, and levels may lie nearer one edge or both than is given.", "The remaining notes are on the crystal's structure and ground state.", "The gap in r²SCAN is typically 20 to 30% too narrow, by our tests."], "caution": "Some of these results are doubtful; see the notes after them.", "structure": {"cell": {"a": 5.284, "b": 9.145, "c": 5.275, "beta": 109.63}, "sites": [["Mg", "2a", 0, 0, 0], ["Mg", "4g", 0, 0.3331, 0], ["Mg", "4h", 0, 0.1675, 0.5], ["Cd", "2d", 0, 0.5, 0.5], ["O", "4i", 0.2371, 0, 0.7657], ["O", "8j", 0.2373, 0.1761, 0.2434]], "relaxed_in": "r²SCAN", "starting_structure": "a calculated one from the Alexandria database"}, "values": {"host_band_gap_eV": 6.24, "stable_charges": [2, 1, 0], "further_charges_may_be_stable": true, "transition_levels": [{"charges": "+2/+1", "above_valence_band_eV": 5.78, "below_conduction_band_eV": 0.47}, {"charges": "+1/0", "above_valence_band_eV": null, "below_conduction_band_eV": null}]}, "ground_state": {"method": "r²SCAN", "program": "our DFT code", "energy_above_hull_meV_per_atom": 55, "magnetic_order": "none"}, "notes_on_the_results": {"notes": ["A carrier that is widely spread in r²SCAN isn't shown to be localised in the hybrid. In so small a cell its exchange with itself and the size correction then make its level too deep, so that isn't settled.", "As the Fermi level rises through the gap, the defect's charge goes from +2 to +1, then 0. (+2/+1) lies 5.78 eV above the valence-band top and 0.47 eV below the conduction-band bottom. (+1/0) isn't settled, and came out 6.03 eV above the valence-band top and 0.22 eV below the conduction-band bottom. No negative state was found to be stable in the gap.", "Counting from the valence-band top, the study from r²SCAN's energies, in HSE06's gap of 4.6 eV, has (+2/+1) at 3.92 eV; (+1/0) not settled. That puts (+2/+1) 0.64 eV below HSE06's conduction-band bottom. That study's energy at a charge of +1 isn't plain r²SCAN's, whose self-interaction tends to spread a carrier. The trapped electron's energy is taken from its orbital, as calculated in the same structure without that carrier. Not all of that study's levels are settled.", "At a charge of +2, it has 4 O at 1.85 Å. At a charge of +1, with one unpaired electron and 38% of the atoms' spin on one Cd and one O, it has 4 O at 1.84 to 1.89 Å. At a charge of 0, it has 4 O at 1.91 to 2.06 Å and 1 Cd at 2.28 Å, and one Cd atom has moved 0.7 Å away from it.", "With self-interaction taken out, the study in r²SCAN traps an electron 0.64 eV from the conduction-band bottom, at a charge of +1. Methods can differ by half an eV or more on such a carrier, even on one structure.", "No run was made at a negative charge, since the search stops where PBEsol shows no level of the defect's own for more electrons, so such a state isn't ruled out."], "on_the_method": {"known_error": "This sort of defect wasn't checked systematically, but donors' levels deeper than 0.1 eV were 0.4 eV from measured ones on average, and anion vacancies' 0.2 eV."}}, "run_times": {"this_property": ["Our DFT code, r²SCAN DFPT permittivity and Born charges with their ground state (12 atoms, 100 k-points, further k-points of its own for the field's response): 13 s on 16 vCPUs (AMD EPYC).", "Our DFT code, RPA@r²SCAN dielectric matrix at one q-point with its ground state (12 atoms, 5 k-points, 1,078 empty bands, 150 eV screening cutoff): 12 s on 16 vCPUs (AMD EPYC).", "Our DFT code, DD-RSH-CAM single point (12 atoms, 36 k-points): 20 s on 16 vCPUs (AMD EPYC).", "Our DFT code, DD-RSH-CAM's screened stand-in single point with band energies (12 atoms, 36 k-points, bands at 1 k-point): 21 s on 16 vCPUs (AMD EPYC).", "Our DFT code, r²SCAN single point (12 atoms, 100 k-points): 6 s on 4 vCPUs (AMD EPYC).", "Our DFT code, HSE06 single point with band energies (12 atoms, 36 k-points, bands at 1 k-point): 17 s on 16 vCPUs (AMD EPYC).", "Our DFT code, r²SCAN single point with band energies (12 atoms, 180 k-points, bands at 4 k-points): 9 s on 4 vCPUs (AMD EPYC).", "Our DFT code, r²SCAN DFPT Γ-point phonons, permittivity and Born charges with their ground state (12 atoms, 100 k-points, further k-points of its own for the field's response): 24 s on 16 vCPUs (AMD EPYC).", "pydefect, finite-size charge corrections, 16 runs: 2 to 5 s each on 4 vCPUs (AMD EPYC), summing to 48 s.", "Its runs, timed or not, include those on the perfect crystal, and the semilocal search for the defect's structures."]}}